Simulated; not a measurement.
{"material": "amorphous Nb₅₇La₄₃ oxide", "nominal_atomic_percent": {"La": 14.01, "Nb": 18.57, "O": 67.43}, "how_its_cells_were_made": "The learned potential PET-MAD-S 1.6 cooled 6 melts of about 98 atoms (starting temperature 3500 to 4300 K) at 78 to 94 K/ps, with its pressure corrected to DFT's, to 45% of their starting temperature, and then to 300 K in a few ps. VASP, in r²SCAN+rVV10 without spin, then relaxed each glass's atoms and volume at 0 K. Springs kept the hot anions from pairing. So fast a quench leaves more disorder than a real glass has, and the composition may really crystallise or unmix.", "cell": "Number 4 of 6. One cell's values scatter about the glass's.", "atoms_in_the_cell": {"La": 14, "Nb": 18, "O": 66}, "structure": {"method": "A learned potential's quench, last relaxed in r²SCAN+rVV10 by our DFT code.", "cubic_cell_side_angstrom": 11.411, "positions_angstrom": {"La": [[1.78, 7.97, 9.67], [8.76, 6.91, 7.46], [5.01, 0.27, 2.54], [8.36, 5.82, 11.04], [0.65, 0.22, 10.57], [9.27, 5.98, 3.93], [4.35, 6.11, 5.47], [3.41, 7.55, 2.26], [2.46, 0.75, 5.62], [2.82, 3.72, 8.06], [9.99, 9.9, 5.42], [1.85, 3.89, 3.5], [6.15, 3.9, 2.1], [8.7, 1.5, 8.28]], "Nb": [[10.82, 8.6, 1.54], [1.21, 10.54, 3.01], [6.79, 4.26, 7.32], [6.16, 9.06, 0.15], [5.81, 2.59, 10.47], [0.39, 6.1, 6.22], [0.2, 3.58, 10.33], [3.91, 11.35, 8.76], [9.9, 3.07, 1.56], [8.38, 0.06, 0.15], [4.95, 2.72, 4.81], [6.52, 8.79, 4.55], [3.09, 4.92, 11.41], [7.7, 1.19, 5.0], [9.57, 9.37, 9.56], [5.38, 8.52, 8.23], [10.75, 1.84, 5.13], [2.27, 8.87, 6.28]], "O": [[7.71, 9.78, 10.38], [1.03, 7.82, 7.27], [1.28, 11.13, 1.29], [6.98, 10.72, 1.15], [10.68, 9.82, 3.12], [9.86, 9.95, 0.46], [2.99, 10.75, 3.55], [3.68, 7.79, 7.79], [9.48, 7.5, 9.77], [1.76, 4.12, 0.97], [7.85, 0.1, 6.46], [3.15, 8.11, 4.9], [8.25, 8.2, 4.56], [3.12, 10.36, 6.99], [4.92, 8.83, 10.14], [5.08, 4.88, 7.48], [4.73, 0.86, 5.08], [4.7, 0.95, 10.07], [9.73, 7.17, 1.94], [6.62, 10.59, 4.08], [9.15, 9.33, 7.76], [6.59, 2.71, 8.64], [5.5, 10.44, 8.13], [3.98, 2.57, 3.14], [7.61, 5.42, 6.02], [6.79, 4.06, 11.15], [3.24, 1.4, 7.79], [1.45, 2.29, 9.73], [10.39, 7.42, 5.68], [6.61, 1.92, 3.54], [5.92, 8.34, 6.27], [5.55, 7.59, 3.57], [8.85, 1.49, 1.36], [9.05, 2.58, 5.72], [2.91, 6.79, 11.32], [5.63, 4.49, 4.31], [6.73, 7.42, 8.69], [8.54, 4.4, 2.1], [3.43, 3.29, 5.7], [7.45, 1.25, 10.47], [0.61, 0.75, 3.96], [11.2, 2.21, 0.35], [2.17, 5.51, 6.56], [9.64, 0.08, 9.9], [0.83, 2.8, 5.65], [10.29, 4.5, 0.19], [10.73, 5.38, 7.45], [10.32, 3.1, 9.15], [1.28, 8.61, 2.49], [0.41, 8.02, 0.13], [1.04, 9.89, 5.3], [4.81, 9.4, 1.41], [6.82, 7.44, 0.59], [4.16, 3.77, 10.18], [2.59, 10.43, 9.69], [2.96, 5.76, 3.63], [0.02, 5.35, 4.5], [10.77, 3.06, 3.17], [7.94, 4.97, 8.64], [5.54, 2.02, 0.84], [1.52, 4.97, 9.77], [0.01, 9.6, 9.42], [10.81, 0.61, 6.51], [4.36, 5.19, 1.3], [6.59, 2.65, 6.09], [9.27, 0.6, 4.18]]}}, "density": {"method": "The volume that VASP's r²SCAN+rVV10 gave after the learned potential's quench.", "known_error": "It was 4% from the measured density (root mean square) in 45 oxide glasses and dense films.", "g_per_cm3": 5.22}, "thermal_conductivity": {"method": "Calculated by the harmonic theory of Allen and Feldman, in r²SCAN+rVV10 without spin, by our plane-wave PAW DFT code. That relaxed the cell's atoms again at its volume, to 0.003 eV/Å, and found its force constants by perturbation theory, at 500 eV and Γ. They were interpolated to 4×4×4 wavevectors, with the long-ranged forces of the Born charges. A mode's diffusivity sums its couplings to the others by the heat flux, and we gave that sum's delta function a Gaussian's standard deviation of 0.97 meV, which is four spacings of the lower half of the modes. The modes have Bose–Einstein statistics, and the structure is frozen at every temperature. Anharmonicity, the long free paths of sound waves, any electrons' heat and a film's interfaces are left out.", "known_error": "It usually reads low, and it failed its check on films. For about 55 bulk oxide glasses at room temperature, it gave a median 0.8 of the measured value, and 0.65 to 1.1 for eight in ten. About a quarter of those were measured as diffusivities, which we multiplied by our own heat capacities. For 19 oxide and nitride films the median was 0.8 too, but that range was 0.5 to 1.6, and it predicted the changes between one laboratory's films no better than assuming none. In–Zn and In–Ga–Zn oxides read 0.45 to 0.75, and no oxide of Hf or Zr could be checked. Other temperatures are nearly unchecked, and the cold values can be much lower still, as Si₃N₄'s was at 100 K.", "cautions": ["Some of these results are doubtful; see the notes after them."], "at_300_k_w_per_m_k": 0.68, "along_x_y_and_z_at_300_k_w_per_m_k": [0.691, 0.671, 0.678], "by_temperature_w_per_m_k": {"100 K": 0.384, "150 K": 0.499, "200 K": 0.58, "250 K": 0.638, "300 K": 0.68, "400 K": 0.734, "500 K": 0.764, "600 K": 0.783}, "notes_on_the_results": {"cautions": ["In this cell, some interpolated modes away from Γ are imaginary, and are left out."]}}, "dielectric_response": {"method": "Perturbation theory in r²SCAN+rVV10 by our DFT code, on a shifted 2×2×2 mesh, with the ions' part from the harmonic modes at Γ. One soft mode can dominate that part in a cell.", "known_error": "These weren't themselves checked against measurements. In 356 oxide cells both constants were a median 2% above those of a method in VASP, whose static constant erred by about 25% against measured oxides. That one was 1.6 to 1.8 times too high for five of nine films with much La or Zr, and only 0.4 to 0.6 of the four highest measured constants, those of Nb₂O₅, SrTa₂O₆, LaLuO₃ and a bismuth borate.", "electronic_dielectric_constant": 4.22, "static_dielectric_constant": 23.8, "mean_born_charges_e": {"La": 4.43, "Nb": 5.42, "O": -2.42}}, "run_times": ["r²SCAN+rVV10 relaxation, perturbation theory with a field and Allen–Feldman sums in our DFT code (98 atoms): 603 s on 16 vCPUs (AMD EPYC)."]}